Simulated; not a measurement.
{"formula": "BiAuSnTe3", "space_group": "P2_1/m", "property": "band gap under pressure", "method": {"name": "r²SCAN+rVV10, from cells of slightly less and more volume with the shape and atoms relaxed, at 0 K", "program": "dft", "known_error": "In our tests of r²SCAN on nine mostly stiff crystals without moments, the gap's dE/d ln V was on average 1.0 eV from the measured one and its dE/dP 7 meV per GPa, though a soft crystal's error per GPa can be many times that."}, "notes": ["The remaining notes are on the crystal's structure and ground state.", "The ground state's two gaps alone don't show whether spin–orbit coupling has inverted the bands.", "Without spin–orbit coupling, the gap in r²SCAN+rVV10 of a compound of Pb, Bi or Po can be far wider than the real one, as it is in PbTe and Bi₂Te₃.", "With spin–orbit coupling a gap in r²SCAN+rVV10 is usually too narrow, unless the bands are inverted, so it needn't be nearer the real one than the gap without."], "caution": "Some of these results are doubtful; see the notes after them.", "values": {"gap_slope_with_pressure_meV_per_GPa": -56.7, "gap_slope_with_log_volume_eV": 1.7, "least_direct_gap_slope_with_log_volume_eV": null, "hydrostatic_bulk_modulus_GPa": 30.1}, "structure": {"cell": {"a": 8.529, "b": 4.341, "c": 10.148, "beta": 100.59}, "sites": [["Bi", "2e", 0.1686, 0.25, 0.1405], ["Au", "2e", 0.5712, 0.25, 0.5833], ["Sn", "2e", 0.6773, 0.25, 0.3076], ["Te", "2e", 0.0889, 0.25, 0.8383], ["Te", "2e", 0.2207, 0.25, 0.4687], ["Te", "2e", 0.5674, 0.25, 0.8553]], "relaxed_in": "r²SCAN+rVV10", "starting_structure": "a calculated one from the Alexandria database"}, "ground_state": {"method": "r²SCAN+rVV10", "program": "dft", "energy_above_hull_meV_per_atom": 89, "band_gap_eV": 0.64, "band_gap_with_spin_orbit_eV": 0.42, "magnetic_order": "none"}, "notes_on_the_results": {"notes": ["With 2% less and more volume (steps of 0.02 in ln V), and the shape and atoms relaxed, the pressure changes by +0.66 and −0.54 GPa, which is a bulk modulus of 30.1 GPa. Each 1% of volume changes a by 0.47%, b by 0.18% and c by 0.36%, and the angles too.", "The r²SCAN+rVV10 gap changes by −34 meV when squeezed and by +35 meV when stretched, so dE/d ln V is 1.70 eV and dE/dP is −56.7 meV per GPa.", "The least direct gap changes by −11 meV when squeezed and by +1 meV when stretched. Those make no single slope. The squeezed side alone gives a dE/d ln V of 0.55 eV and the stretched side 0.04, and neither counts as a result.", "Its elastic constants didn't settle whether the structure is mechanically stable, and these results are for it with its symmetry kept.", "Spin–orbit coupling may invert the bands, and these values, which leave it out, could then be far off.", "The remaining notes are on the crystal's structure and ground state.", "Started from a learned potential's guess instead, DFT relaxes the crystal into another form, with space group P2_1/m and 31.38 Å³ per atom, which is 18 meV per atom lower, and which the energy above the hull doesn't count."]}, "run_times": {"this_property": ["r²SCAN+rVV10 relaxation in a fixed cell, 9 runs (12 atoms, 100 k-points): from 20 s to 89 s (both of those: 6 steps) on 16 vCPUs, summing to 6.5 min.", "r²SCAN+rVV10 single point with band energies, 3 runs (12 atoms, 60 k-points, bands at 50 k-points): 16 to 20 s each on 16 vCPUs (Intel Xeon), summing to 52 s.", "Together these used 2.0 vCPU-hours."]}}